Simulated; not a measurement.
{"formula": "GdPS", "space_group": "Pnma", "property": "magnetic ground state among collinear orders", "method": {"name": "r²SCAN", "program": "dft", "known_error": "On compounds whose moments are Gd's in our tests, it told rightly whether a magnet has a net moment or is an antiferromagnet in 74 of 88, and gave a net moment to 14 of the 68 antiferromagnets. Its competing phases and elements may have used one too. Put on one zero, their energies agreed within 0.13 meV per atom in nine of ten, but about one magnetic run in fifty ended in another state."}, "notes": ["The moments are spins alone, and a site's is that within a sphere whose radius is about 0.4 of its atom's shortest bond.", "A label such as Gd1 counts that element's sites, in the structure's order."], "caution": "Some of these results are doubtful; see the notes after them.", "structure": {"cell": {"a": 5.442, "b": 5.391, "c": 16.828}, "sites": [["Gd", "4c", 0.0133, 0.25, 0.1475], ["Gd", "4c", 0.4852, 0.25, 0.8621], ["P", "8d", 0.2011, 0.5408, 0.9971], ["S", "4c", 0.0096, 0.25, 0.317], ["S", "4c", 0.4865, 0.25, 0.6889]], "relaxed_in": "r²SCAN", "starting_structure": "a measured one from the Crystallography Open Database"}, "values": {"magnetic_order": "antiferromagnetic", "kind_of_order_is_decided_in_this_method": true, "net_moment_μB_per_formula_unit": 0.0, "site_moments_μB": {"Gd1": [6.98, -6.98], "Gd2": [6.99, -6.99]}, "list_of_orders": [{"order": "the ground state's order (spins opposed in half of the Gd1–Gd2 pairs at 3.83 Å, half of the Gd1–Gd1 pairs at 4.39 Å, half of the Gd2–Gd2 pairs at 5.37 Å, all of the Gd1–Gd1 pairs at 5.39 Å, all of the Gd2–Gd2 pairs at 5.39 Å, all of the Gd1–Gd1 pairs at 5.44 Å and none of the Gd1–Gd2 pairs at 5.45 Å)", "energy_meV_per_magnetic_atom": -4.7}, {"order": "spins opposed in half of the Gd1–Gd2 pairs at 3.83 Å, half of the Gd1–Gd1 pairs at 4.39 Å, half of the Gd2–Gd2 pairs at 5.37 Å, all of the Gd1–Gd1 pairs at 5.39 Å, all of the Gd2–Gd2 pairs at 5.39 Å, all of the Gd1–Gd1 pairs at 5.44 Å and all of the Gd1–Gd2 pairs at 5.45 Å", "energy_meV_per_magnetic_atom": -3.7}, {"order": "spins opposed in none of the Gd1–Gd2 pairs at 3.83 Å, none of the Gd1–Gd1 pairs at 4.39 Å, all of the Gd2–Gd2 pairs at 5.37 Å, none of the Gd1–Gd1 pairs at 5.39 Å, none of the Gd2–Gd2 pairs at 5.39 Å, none of the Gd1–Gd1 pairs at 5.44 Å and all of the Gd1–Gd2 pairs at 5.45 Å", "energy_meV_per_magnetic_atom": -3.5}, {"order": "parallel spins", "energy_meV_per_magnetic_atom": 0}]}, "measured": ["The measured magnetic order is antiferromagnetic, by magnetisation, on a single crystal, at low temperature (a paper in Advanced Materials, 2024).", "A real order can be non-collinear, or repeat over a longer distance than any of the few arrangements that are calculated."], "ground_state": {"method": "r²SCAN", "program": "dft", "energy_above_hull_meV_per_atom": 0}, "notes_on_the_results": {"notes": ["By their coarse meshes of k-points, the list's energies can be several meV off.", "Learned potentials relaxed some other structures of this formula and put them higher, and DFT didn't calculate them, so one may still be lower.", "Spins are opposed in half of the Gd1–Gd2 pairs at 3.83 Å and in half of the Gd1–Gd1 pairs at 4.39 Å. The pairs that S bridges at over 140° are Gd–S–Gd at 5.39 Å (149 to 151°) and 5.44 Å (145 to 155°), all opposed.", "This is the lowest state found from 54 collinear starts. The list's distances and energies, per Gd, are from rougher runs with fewer k-points, on the structure relaxed from parallel spins. With the full k-points, and relaxed only where that promised a gain, this state lies 4.7 meV per Gd below parallel spins. Relaxing this order promised next to no gain, so its structure is the one to which the parallel start relaxed. The list leaves out further states, from −3.4 up.", "At its size, the gap in r²SCAN is typically 20 to 40% too narrow, by our tests, and can be under half the real one."]}}